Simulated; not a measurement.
{"formula": "C12H13Fe2NO6S2", "space_group": "P-1", "property": "relaxed structure and formation energy", "method": {"name": "r²SCAN+rVV10", "program": "dft", "known_error": "On molecular and organic crystals with hydrogen in our tests, none with a Hubbard U, it put 14 formation energies 0.1 eV per atom below their measured enthalpies, and made volumes 5% too small, on average. Its competing phases and elements may have used any of our builds. Put on one zero, their energies agreed within 0.13 meV per atom in nine of ten, but about one magnetic run in fifty ended in another state."}, "notes": ["The hull is built from a list of measured and predicted phases of these elements, in the same method. Most of those were relaxed by a learned potential and then loosely by DFT, which in a few left the potential's cell as it was.", "In our tests the cohesive energies of 22 transition metals missed by 0.4 eV per atom on average, and a compound carries its elements' errors in proportion.", "The formation energy leaves out zero-point energy, which matters with so much hydrogen.", "The cohesive energy is relative to free atoms, and not to free molecules.", "An organic compound can lie far above the hull and still keep, since its bonds change only over high barriers.", "The groups are judged by their atoms' distances, and leave out bonds to metals.", "A label such as H1 counts that element's sites, in the structure's order.", "Our list of phases has no other structure of this formula, so none was compared.", "In a crystal of molecules, the gap in r²SCAN+rVV10 was typically 35 to 45% narrower than by G₀W₀ in our tests."], "structure": {"cell": {"a": 7.244, "b": 11.188, "c": 11.429, "alpha": 115.35, "beta": 95.66, "gamma": 98.79}, "sites": [["N", "2i", 0.2338, 0.1303, 0.3164], ["H", "2i", 0.017, 0.6205, 0.607], ["H", "2i", 0.0438, 0.7635, 0.7594], ["H", "2i", 0.0882, 0.7854, 0.6194], ["H", "2i", 0.1126, 0.1176, 0.1373], ["H", "2i", 0.1836, 0.2566, 0.5628], ["H", "2i", 0.2129, 0.4231, 0.58], ["H", "2i", 0.2996, 0.3421, 0.2392], ["H", "2i", 0.3337, 0.4715, 0.4009], ["H", "2i", 0.3551, 0.1061, 0.1481], ["H", "2i", 0.4102, 0.3481, 0.5691], ["H", "2i", 0.4128, 0.1448, 0.4786], ["H", "2i", 0.4893, 0.3587, 0.3597], ["H", "2i", 0.531, 0.1321, 0.3455], ["Fe", "2i", 0.0882, 0.7979, 0.2143], ["Fe", "2i", 0.3788, 0.7962, 0.1114], ["C", "2i", -0.0027, 0.7245, 0.6536], ["C", "2i", 0.0577, 0.1031, 0.6877], ["C", "2i", 0.0752, 0.3319, 0.9221], ["C", "2i", 0.1179, 0.6918, 0.29], ["C", "2i", 0.2112, 0.2747, 0.3834], ["C", "2i", 0.22, 0.0799, 0.177], ["C", "2i", 0.2584, 0.3278, 0.5323], ["C", "2i", 0.2984, 0.675, 0.9444], ["C", "2i", 0.3412, 0.3662, 0.3427], ["C", "2i", 0.396, 0.1, 0.3719], ["C", "2i", 0.4195, 0.1013, 0.8975], ["C", "2i", 0.4813, 0.6824, 0.1526], ["O", "2i", 0.1531, 0.0407, 0.6231], ["O", "2i", 0.1445, 0.6246, 0.3398], ["O", "2i", 0.1747, 0.4162, 0.0148], ["O", "2i", 0.2396, 0.599, 0.8365], ["O", "2i", 0.2874, 0.0288, 0.8961], ["O", "2i", 0.4544, 0.3912, 0.8192], ["S", "2i", 0.144, 0.895, 0.0817], ["S", "2i", 0.378, 0.9192, 0.3264]], "relaxed_in": "r²SCAN+rVV10", "before_relaxation": {"source": "a measured one from the Crystallography Open Database", "space_group": "P-1", "cell": {"a": 7.418, "b": 11.362, "c": 11.74, "alpha": 116.12, "beta": 98.23, "gamma": 96.54}, "sites": [["N", "2i", 0.2273, 0.1289, 0.318], ["H", "2i", 0.0195, 0.6335, 0.6061], ["H", "2i", 0.0365, 0.7592, 0.7449], ["H", "2i", 0.0757, 0.7821, 0.6249], ["H", "2i", 0.1126, 0.1211, 0.1496], ["H", "2i", 0.1929, 0.2581, 0.5551], ["H", "2i", 0.2159, 0.4089, 0.5771], ["H", "2i", 0.283, 0.3377, 0.2578], ["H", "2i", 0.3212, 0.4559, 0.4034], ["H", "2i", 0.3257, 0.1078, 0.1619], ["H", "2i", 0.3905, 0.3366, 0.5615], ["H", "2i", 0.4206, 0.1495, 0.4665], ["H", "2i", 0.4563, 0.351, 0.3639], ["H", "2i", 0.4997, 0.1294, 0.3409], ["Fe", "2i", 0.0932, 0.8028, 0.2129], ["Fe", "2i", 0.37, 0.7981, 0.1106], ["C", "2i", 0.0001, 0.7254, 0.6507], ["C", "2i", 0.053, 0.0967, 0.6886], ["C", "2i", 0.0744, 0.327, 0.9232], ["C", "2i", 0.1291, 0.698, 0.2886], ["C", "2i", 0.2052, 0.2723, 0.3865], ["C", "2i", 0.206, 0.0792, 0.1793], ["C", "2i", 0.2556, 0.3236, 0.5332], ["C", "2i", 0.2855, 0.674, 0.9434], ["C", "2i", 0.3274, 0.3623, 0.3496], ["C", "2i", 0.3942, 0.0985, 0.3705], ["C", "2i", 0.4357, 0.1025, 0.9031], ["C", "2i", 0.4819, 0.6835, 0.1494], ["O", "2i", 0.1458, 0.0354, 0.6268], ["O", "2i", 0.1565, 0.632, 0.3368], ["O", "2i", 0.1758, 0.41, 0.0131], ["O", "2i", 0.2288, 0.597, 0.8374], ["O", "2i", 0.3141, 0.0346, 0.9072], ["O", "2i", 0.4505, 0.3895, 0.8257], ["S", "2i", 0.1348, 0.8973, 0.0836], ["S", "2i", 0.3801, 0.9203, 0.3235]]}}, "values": {"formation_energy_eV_per_atom": -0.371, "energy_above_hull_meV_per_atom": 255, "cohesive_energy_eV_per_atom": 4.84, "band_gap_eV": 2.44, "gap_is_direct": false, "least_direct_gap_eV": 2.49, "density_g_per_cm3": 1.81, "volume_Å3_per_atom": 11.29, "magnetic_order": "none", "covalent_groups_of_non_metals_per_formula_unit": {"C6H13NS2": 1, "CO": 6}, "dimensions_of_bonding": 0, "is_polar": false, "nearest_neighbours_Å": {"H–C": 1.09, "C–O": 1.15, "N–C": 1.43, "Fe–C": 1.75, "C–S": 1.84}, "neighbours": {"N": "3 C (2 at 1.43 and 1 at 1.51 Å)", "H1, H2, H3, H4, H5, H6, H7, H8, H9, H10, H11, H12 and H13": "1 C at 1.09 to 1.10 Å", "Fe1 and Fe2": "3 C at 1.75 to 1.77 Å, 2 S at 2.24 to 2.25 Å and 1 Fe at 2.51 Å", "C1, C7 and C9": "3 H at 1.09 Å and 1 C at 1.52 to 1.53 Å", "C2, C3, C4, C8, C11 and C12": "1 O at 1.15 Å and 1 Fe at 1.75 to 1.77 Å (O–C–Fe 176 to 179°)", "C5": "1 N at 1.51 Å and 3 C (1 at 1.52 and 2 at 1.53 Å)", "C6 and C10": "2 H at 1.09 to 1.10 Å (109° apart), 1 N at 1.43 Å and 1 S at 1.84 Å (N–C–S 115°)", "O1, O2, O3, O4, O5 and O6": "1 C at 1.15 Å", "S1 and S2": "1 C at 1.84 Å and 2 Fe at 2.24 to 2.25 Å"}, "lowest_mixture_of_other_formulas": [{"formula": "H2O", "space_group": "R-3", "share_of_atoms": 0.375, "formation_energy_eV_per_atom": -1.067, "structure_is_from": "the Materials Project"}, {"formula": "C", "share_of_atoms": 0.333}, {"formula": "NH4FeS2", "space_group": "C2/m", "share_of_atoms": 0.222, "formation_energy_eV_per_atom": -0.474, "structure_is_from": "our own calculations"}, {"formula": "Fe2O3", "space_group": "R-3c", "share_of_atoms": 0.069, "formation_energy_eV_per_atom": -1.735, "structure_is_from": "the Materials Project"}], "energy_above_that_mixture_meV_per_atom": 255}, "measured": ["Measured at 150 K: a = 7.418 Å, b = 11.362 Å, c = 11.740 Å, α = 116.12°, β = 98.23° and γ = 96.54° (Crouthers et al., Organometallics, 2014; COD 4083203). The relaxed volume is 5.6% smaller. In the measured cell, the relaxed fractional coordinates put every atom but H within 0.21 Å of its measured place, and every H within 0.29 Å. A measured place of H is often rough, above all where it was found with X-rays, which hardly see H and put it too near the atom that it is bonded to.", "Measured: volume 11.97 Å³/atom (150 K, diffraction)."], "notes_on_the_results": {"notes": ["DFT reaches this structure both by itself and after a learned potential has taken the relaxation's first steps. No distortion of lower symmetry was looked for, except any that an order of spins or orbitals brings, so the crystal may be unstable against one.", "Its volume ends 6% smaller than in the measured structure from which it began. The calculation leaves out thermal and zero-point expansion.", "The strongest bonds, judged by their lengths, form separate Fe₂C₁₂O₆NH₁₃S₂ groups, and the shortest contact between those is H–H at 2.40 Å. Between atoms other than H it is O–O at 2.94 Å.", "The formation energy is relative to N₂ molecules, H₂ molecules, ferromagnetic bcc Fe, graphite, O₂ molecules and orthorhombic S₈.", "No moments survive from a start with parallel spins.", "The band gap is indirect, from the zone-boundary point k = (0.5, 0, −0.5) to Γ. The least direct gap lies at Γ. Here k is in the reciprocal axes of the conventional cell."]}, "run_times": {"relaxation_and_ground_state": ["The learned potential PET-OMat, first guess at the structure, which DFT may not use (72 atoms): 32 s on 4 vCPUs (AMD EPYC).", "r²SCAN+rVV10 single point, 2 runs (72 atoms, 12 k-points, spin-polarised): 30 to 46 s each on 16 vCPUs (Intel Xeon).", "r²SCAN+rVV10 relaxation, 4 runs (72 atoms): from 20 s (12 k-points, 2 steps) to 2.2 min (12 k-points, 15 steps) on 16 vCPUs (Intel Xeon), summing to 3.5 min.", "r²SCAN+rVV10 single point with band energies, 2 runs (72 atoms, 12 k-points): 30 s (bands at 38 k-points) and 43 s (bands at 65 k-points) on 16 vCPUs (Intel Xeon).", "Together these used 98 vCPU-minutes."]}}